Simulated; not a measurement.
{"formula": "SrTiO3", "space_group": "Pm-3m", "property": "point defect", "of": {"defect": "Ta on Sr's site"}, "method": {"name": "HSE06 supercell at one k-point, with the atoms relaxed from where r²SCAN left them after a search in PBEsol, and corrected for its size, with r²SCAN's changes of energy in a larger supercell of 130 atoms", "program": "VASP 6.6.1, with our DFT code for the band gap and the permittivities, and pydefect 0.10.1 for the correction", "known_error": "Twelve levels of V to Ni in five semiconductors, none an oxide or halide, lay 0.2 eV too near the valence band on average and up to 0.75; those tests had no larger supercell, no relaxation in the hybrid and no 4d or 5d guest. This method failed a later check on impurities of many sorts, though it would have passed without the cases in Ge. It missed 11 of 52 measured levels, and we allowed at most a fifth. With each missed one put at a band edge, it was off by 17% of the gap on average, and a guess of mid-gap by 24%. That leaves out 54 more, which it hadn't settled or hadn't been run for. Of the 33 in hosts other than Ge it missed 2, and was off by 9%, against that guess's 24%."}, "notes": ["Where Ta has a partly filled d or f shell, its levels are less sure, since its starting structures and spins come from semilocal functionals, and a hybrid too can misplace such a shell.", "Each charge's spin was chosen at a k-point that splits degenerate levels, and in PBEsol unless another came close there, so a higher one may be the true one. Only the nearest neighbours are listed, so longer bonds may be left out.", "In such a compound of Ti, HSE06's gap may be too wide as well as too narrow, and the levels' depths err with it.", "Spin–orbit coupling is left out, though it is strong in the 5d shell of Ta, so any level or spin that involves that shell is less sure.", "The remaining notes are on the crystal's structure and ground state.", "The gap in r²SCAN is typically 20 to 30% too narrow, by our tests."], "caution": "Some of these results are doubtful; see the notes after them.", "values": {"host_band_gap_eV": 3.34, "stable_charges": null, "transition_levels": [{"charges": "+3/+2", "above_valence_band_eV": 3.27, "below_conduction_band_eV": 0.06}, {"charges": "+2/+1", "above_valence_band_eV": null, "below_conduction_band_eV": null}, {"charges": "+1/0", "above_valence_band_eV": null, "below_conduction_band_eV": null}]}, "structure": {"cell": {"a": 3.907}, "sites": [["Sr", "1a", 0, 0, 0], ["Ti", "1b", 0.5, 0.5, 0.5], ["O", "3c", 0, 0.5, 0.5]], "relaxed_in": "r²SCAN", "starting_structure": "a measured one from the Crystallography Open Database"}, "ground_state": {"method": "r²SCAN", "program": "our DFT code", "energy_above_hull_meV_per_atom": 0, "magnetic_order": "none"}, "notes_on_the_results": {"notes": ["The perfect crystal gains by a distortion that a defect or a carrier set off in another calculation, so it is probably unstable at 0 K, and these numbers are for the undistorted form.", "Charges from +3 to +1 were calculated, in a supercell of 60 atoms whose images lie 9.6 Å apart. There, at one mean-value k-point, away from Γ, VASP relaxed eleven defect structures with PBEsol, and then, with r²SCAN, the best at each charge that the defect held. A relaxation stops, often at its first step in the second functional, once it is predicted to gain under 4 meV more in the first or 8 meV in the second, and that gain is counted. One that runs out of steps may have up to 50 meV left. The size correction (after Kumagai and Oba) uses a static permittivity taken as over 200. In our DFT code's perturbation theory with r²SCAN a polar vibration is imaginary, at 87i cm⁻¹, so the crystal has no static permittivity of its own, and that vibration is taken as real and very soft.", "VASP then relaxed the perfect cell and two of the defect's structures in HSE06, on the same lattice. The perfect cell's atoms hardly moved. The valence-band top is the perfect cell's highest level, moved by r²SCAN's step from its k-point to the true top, and the gap of 3.3 eV is HSE06's by our DFT code.", "With r²SCAN, VASP also relaxed the states that are stable or nearly so in a larger supercell, of 130 atoms whose images lie 12.4 Å apart, and corrected them likewise. That changed their energies by −0.10 eV at +3 and −0.19 eV at +2. HSE06 wasn't run in that cell, and its energies at those charges are given the same changes.", "As the Fermi level rises through the gap, the defect's charge seems to go from +3 to +2, then +1, then 0. (+3/+2) lies 3.27 eV above the valence-band top and 0.06 eV below the conduction-band bottom. (+2/+1) isn't settled: at a charge of +1, a further electron may well be held like the one before it, but this method can't show by how much. (+1/0) isn't settled: at a charge of +1, a further electron may well be held like the one before it, but this method can't show by how much. It isn't known whether the defect can turn negative.", "Counting from the valence-band top, the study from r²SCAN's energies, in the same gap, has (+3/+2) at 3.15 eV; (+2/+1) not settled; (+1/0) not settled. That study's energy at a charge of +2 isn't plain r²SCAN's, whose self-interaction tends to spread a carrier. The trapped electron's energy is taken from its orbital, as calculated in the same structure without that carrier. Not all of that study's levels are settled.", "At a charge of +3, it has 6 O at 1.91 to 2.08 Å, where Sr had 12 O at 2.76 Å (of which 6 O are now 3.34 to 3.64 Å away), and lies 0.9 Å off the site. At a charge of +2, with one unpaired electron and 86% of the atoms' spin on one Ta, it has 6 O at 2.03 to 2.27 Å, where Sr had 12 O at 2.76 Å (of which 6 O are now 3.22 to 3.59 Å away), and lies 0.9 Å off the site.", "The defect's own relaxation in HSE06 gained 0.05 eV at +3 and 0.08 eV at +2.", "This defect has no settled list of stable charges in HSE06 or DD-RSH-CAM, so the functionals aren't compared on those, or on whether it has donor or acceptor levels. The one level that can be compared is (+3/+2): r²SCAN, HSE06 and DD-RSH-CAM put it 94%, 98% and 85% of the way up their gaps, and differ by 13% of the gap. Levels that aren't settled in r²SCAN, HSE06 or DD-RSH-CAM are left out of this comparison, and the functionals may differ more on those. These results aren't independent: each hybrid starts from r²SCAN's structures and spins and tries no other charge, and r²SCAN takes HSE06's band edges.", "Across a series of dopants on Sr's site in this crystal, r²SCAN, HSE06 and DD-RSH-CAM mostly agree on the trend of the levels that all three give as values. Among 10 dopants, 25 pairs of those levels have the same charges and lie at least 5% of the gap apart in some functional, and all three put 23 of these pairs in the same order. That leaves out any level that one of them doesn't settle, on which they may agree less. On whether a dopant can turn positive, negative, both or neither anywhere in the gap, they agree for 6 of the 7 whose stable charges all three give."]}, "run_times": {"this_property": ["Our DFT code, r²SCAN single point (5 atoms, 128 k-points): 6 s on 4 vCPUs (Intel Xeon Platinum 8259CL).", "Our DFT code, HSE06 single point (5 atoms, 128 k-points): 5 s on 16 vCPUs (AMD EPYC).", "Our DFT code, r²SCAN single point with band energies (5 atoms, 500 k-points, bands at 4 k-points): 4 s on 4 vCPUs (AMD EPYC).", "Our DFT code, r²SCAN DFPT Γ-point phonons, permittivity and Born charges with their ground state (5 atoms, 256 k-points, further k-points of its own for the field's response): 16 s on 4 vCPUs (Intel Xeon 6975P-C).", "pydefect, finite-size charge corrections, 26 runs: 1 to 3 s each on 4 vCPUs (AMD EPYC), summing to 57 s.", "Its runs, timed or not, include those on the perfect crystal, and the semilocal search for the defect's structures."]}}